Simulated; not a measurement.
{"material": "amorphous As₁₄Te₈₆", "family": "selector and phase-change alloys", "design": {"base": "Te", "second": "As", "second_percent": 14, "third": null, "third_percent": 0, "fourth": null, "fourth_percent": 0}, "nominal_atomic_percent": {"As": 14.0, "Te": 86.0}, "method": "A learned potential (a NEP) made 4 melts of about 100 atoms at 1400 K. The DFT code then cooled them on r²SCAN+rVV10's own forces, from 1200 to 300 K at 14 K/ps under 0.3 GPa, at Γ, with large-core PAW datasets, a cutoff of 300 eV, a smearing of 0.15 eV, steps of 12 fs and a loose convergence of the electrons. It then relaxed the atoms and the volume at 0 K, with its usual datasets. The load was chosen to bring six trial glasses near their measured densities when a learned potential cooled them. So fast a quench leaves more disorder than a real glass has, and the composition may really crystallise or unmix. The DFT code calculated the cells in r²SCAN+rVV10 at Γ, without spin. A cell counts as relaxed if no force is over 0.15 eV/Å. A learned potential proposes how the ions follow a strain or a field, and directions in which it slides are pinned. That can leave one cell's modulus a fifth too high. The moduli are Voigt's averages, an upper bound. Neighbours are counted within 0.4 Å of the sum of their covalent radii but not across four-membered rings, and their means are over the atoms. The mean bond length averages each kind of bond's median. The formation energy is from the elements' crystals, in the same build and at the same cutoff but on their own k-meshes, with no correction. The electrons' responses are plain r²SCAN's. ε∞ and the Born charges are by perturbation theory, on a shifted 2×2×2 mesh. The spectrum is the DFT code's, of independent electrons on a 2×2×2 mesh, with the empty bands raised by HSE06's shift. Tauc's line is fitted where α is 100,000 to 400,000 per cm. The index is at 1550 nm, from that spectrum alone. The index leaves out the defects' absorption, below the Tauc gap or under 0.25 eV in r²SCAN. From that cut up to the foot of the range of Tauc's fit, or to 0.2 eV above the cut if that is higher, ε₂ is capped by a curve of Tauc's form, (1 − cut/E)², which is scaled to meet the spectrum there, so that ε₂ falls to zero with no step. That shape is a choice. The index's standard error holds the cut and the cap still. A nearly gapless cell's index can be a fifth from the others'. The gap between a cell's HSE06 levels is left out where its gap at Γ in r²SCAN+rVV10 is under 0.25 eV, as such a cell may have a lower state with spin. In plain r²SCAN the mean gap of the cells whose HSE06 gaps are given is 0.77 eV at Γ, but 0.60 eV on the spectrum's mesh, so a gap at Γ can overstate a cell's band gap.", "check_against_measurements": "None of these values has been checked against measurements.", "density_g_per_cm3": {"mean": 5.522, "standard_error": 0.023, "cells": 4}, "youngs_modulus_gpa": null, "refractive_index": {"mean": 4.316, "standard_error": 0.075, "cells": 4}, "static_dielectric_constant": {"mean": 26.241, "standard_error": 0.783, "cells": 3}, "tauc_gap_ev": {"mean": 0.782, "standard_error": 0.02, "cells": 4}, "mean_coordination": {"mean": 2.255, "standard_error": 0.022, "cells": 4}, "mean_bond_length_angstrom": {"mean": 2.752, "standard_error": 0.005, "cells": 4}, "formation_energy_ev_per_atom": {"mean": 0.115, "standard_error": 0.002, "cells": 4}, "reuss_lower_bound_on_youngs_modulus_gpa": null, "neighbours": {"As": {"As": {"number": 0.464, "median_distance_angstrom": 2.496}, "Te": {"number": 2.554, "median_distance_angstrom": 2.649}}, "Te": {"As": {"number": 0.416, "median_distance_angstrom": 2.649}, "Te": {"number": 1.715, "median_distance_angstrom": 2.813}}}, "spectrum": {"note": "Near and below the gap it includes the defect states that so fast a quench leaves. There one cell's transition can dominate, and so coarse a mesh can exaggerate it.", "photon_energy_ev": [0.3, 0.8, 1.3, 1.8, 2.3, 2.8, 3.3, 3.8], "epsilon_2": [0.0, 2.121, 8.197, 15.985, 18.92, 18.113, 15.159, 11.442]}, "each_cells_hse06_gap_between_levels_at_gamma_ev": [1.089, 1.079, null, 1.113], "hse06_shift_of_the_spectrum_ev": 0.322, "each_cells_refractive_index": [4.251, 4.183, 4.522, 4.3], "notes_on_the_results": {"why_null": "Values of youngs_modulus_gpa and reuss_lower_bound_on_youngs_modulus_gpa that aren't known to be sound are left out.", "remarks": ["Cell 3 gave no response to a field. Its gap in r²SCAN is under 0.25 eV, at Γ or on a 2×2×2 mesh, which is too narrow for a response to a field.", "HSE06's highest filled and lowest empty levels at Γ may be a defect's.", "HSE06's shift is how much further apart it puts the six levels on each side of the gap, on average, than r²SCAN does.", "Tauc's line is fitted to the cells' mean r²SCAN spectrum of independent electrons, raised by HSE06's shift, where α is 100,000 to 400,000 cm⁻¹.", "The cells that have a spectrum have a mean density of 5.522 g/cm³.", "These cells' mean spectrum absorbs at the index's wavelength (α is about 20,000 cm⁻¹, before any cap), so that figure is the real part.", "The index depends on the place and the shape of its cut. With a linear ramp from 0.2 eV below the cut to 0.2 eV above it, in place of the cap, it would be 4.309."]}, "run_times": ["melt and quench on a learned NEP in LAMMPS, and an anneal on PET-MAD-S 1.6, of which only 4 hot melts are used here, 6 runs (100 atoms): 913 to 1,168 s each on 4 vCPUs (AMD EPYC).", "r²SCAN+rVV10 dynamics in the DFT code, for one of a quench's four stages, 16 runs (100 atoms): 2,029 to 7,372 s each on 16 vCPUs (AMD EPYC, Intel Xeon).", "r²SCAN+rVV10 relaxation, 4 runs (100 atoms): 326 to 772 s each on 8 vCPUs (AMD EPYC, Intel Xeon).", "r²SCAN+rVV10 elastic constants in the DFT code, with the ions' moves proposed by the learned potential PET-MAD-S 1.6, 4 runs (100 atoms): 251 to 743 s each on 16 vCPUs (AMD EPYC, Intel Xeon).", "r²SCAN optical spectrum and HSE06 levels in the DFT code, 4 runs (100 atoms): 191 to 343 s each on 16 vCPUs (AMD EPYC, Intel Xeon).", "r²SCAN response to a field in the DFT code, 3 runs (100 atoms): 546 to 3,502 s each on 16 vCPUs (AMD EPYC, Intel Xeon).", "r²SCAN+rVV10 force constants in the DFT code, along moves proposed by the learned potential PET-MAD-S 1.6, 3 runs (100 atoms): 147 to 255 s each on 16 vCPUs (AMD EPYC)."]}